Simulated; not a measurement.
{"formula": "YPaGe2O8", "space_group": "I-4m2", "property": "electric field gradients and quadrupole couplings", "method": {"name": "r²SCAN", "program": "dft", "known_error": "In our tests on 74 crystals, 83 quadrupole couplings of various elements lay typically 10% from the measured ones, and within 25% four times in five, though small ones can be far off."}, "notes": ["The gradients are for atoms at rest. Vzz is the tensor's principal value of largest size. A coupling is the size of eQVzz/h, for the isotope's tabulated quadrupole moment Q (Stone, IAEA, INDC(NDS)-0833, 2021). A site's number counts its element's sites in the structure's order. The gradients are calculated with harder PAW data than usual, which can change the gradients at elements other than Pa by about a tenth.", "Spin–orbit coupling is left out, which can move the gradients at and beside Pa. In our tests it moved some heavy elements' by next to nothing, and Bi's in Bi₂Se₃ by over half.", "The remaining notes are on the crystal's structure and ground state.", "Few compounds of Pa have been made, so a missing competing phase is likelier than usual.", "Where empty 5f levels set the gap, that in r²SCAN can be far narrower than a hybrid functional's, and we haven't tested it against measurement.", "With spin–orbit coupling a gap in r²SCAN is usually too narrow, so it needn't be nearer the real one than the gap without."], "values": {"sites": {"Y": {"Vzz_1e21_V_per_m2": 5.69, "asymmetry": 0.0}, "Pa": {"Vzz_1e21_V_per_m2": -1.17, "asymmetry": 0.0, "Vzz_axis": "along c"}, "Ge1": {"Vzz_1e21_V_per_m2": -4.99, "asymmetry": 0.0, "isotope": "73Ge", "quadrupole_coupling_size_MHz": 23.6, "highest_NQR_line_MHz": 3.94}, "Ge2": {"Vzz_1e21_V_per_m2": -7.01, "asymmetry": 0.0, "isotope": "73Ge", "quadrupole_coupling_size_MHz": 33.2, "highest_NQR_line_MHz": 5.54}, "O1": {"Vzz_1e21_V_per_m2": 8.83, "asymmetry": 0.14, "isotope": "17O", "quadrupole_coupling_size_MHz": 5.47, "highest_NQR_line_MHz": 1.63}, "O2": {"Vzz_1e21_V_per_m2": 7.68, "asymmetry": 0.24, "isotope": "17O", "quadrupole_coupling_size_MHz": 4.75, "highest_NQR_line_MHz": 1.41}}}, "structure": {"cell": {"a": 7.022, "c": 6.416}, "sites": [["Y", "2a", 0, 0, 0], ["Pa", "2c", 0, 0.5, 0.25], ["Ge", "2b", 0, 0, 0.5], ["Ge", "2d", 0, 0.5, 0.75], ["O", "8i", 0.1881, 0, 0.6792], ["O", "8i", 0.3183, 0, 0.0632]], "relaxed_in": "r²SCAN", "starting_structure": "a calculated one from the Alexandria database"}, "ground_state": {"method": "r²SCAN", "program": "dft", "energy_above_hull_meV_per_atom": 23, "magnetic_order": "none"}, "run_times": {"this_property": ["r²SCAN single point with electric field gradients (12 atoms, 256 k-points, 800 eV cutoff): 29 s on 4 vCPUs (Intel Xeon)."]}}